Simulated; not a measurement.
{"formula": "Ag2AuAlF6", "space_group": "C2/m", "property": "orbital make-up of the electronic states", "method": {"name": "r²SCAN, with Löwdin's projections of the states", "program": "our DFT code", "known_error": "In our tests on 61 crystals, our DFT code and VASP agreed within 0.05 eV on a centre and 1 point on a share nine times in ten, but another choice of orbitals often changes a share by 10 to 60% of itself, and typically moves a centre by 0.1 eV, or by 0.3 for an early metal's d and 0.7 for a metal's p."}, "notes": ["Our DFT code projects the states on free atoms' orbitals, made orthogonal by Löwdin's method, and our own script averages over energy, so counts and shares are approximate.", "A shell's centre is the mean energy of the middle 80% of its filled states, over all its element's atoms, and its marks are the means around their 10% and 90% points. Its count includes its share of the bonds, so a formally empty shell has one too.", "What a shell has below the lowest energy that is counted, as in the 2s bands of N, O and F, is left out, so its count can be short.", "Energies are from the valence-band top, and states are counted down to −12 eV. A shell may have gaps between its marks, so its centre is a mean and needn't be a level. Weight in a distant band can pull a mark far out, and the centre too.", "The shares of the highest filled and the lowest empty state are means over any states that are degenerate with them. Those within 0.3 eV can differ, since a flatter band nearby can outweigh that state.", "These states are calculated without spin–orbit coupling, which would split Au 5d.", "The remaining notes are on the crystal's structure and ground state.", "r²SCAN puts Cu's and Ag's filled d levels too high, so such a compound's gap is typically 1 to 2 eV too narrow, and can close."], "caution": "Some of these results are doubtful; see the notes after them.", "values": {"filled_shells": {"Ag 4d": {"electrons_per_atom": 9.9, "centre_eV": -1.56, "lower_mark_eV": -3.6, "upper_mark_eV": -0.5}, "Au 5d": {"electrons_per_atom": 9.5, "centre_eV": -2.37, "lower_mark_eV": -5.1, "upper_mark_eV": -0.9}, "Al 3p": {"electrons_per_atom": 0.5, "centre_eV": -5.49, "lower_mark_eV": -6.7, "upper_mark_eV": -3.2}, "F 2p": {"electrons_per_atom": 5.7, "centre_eV": -4.43, "lower_mark_eV": -6.4, "upper_mark_eV": -2.3}}, "shares_within_0.3_eV_of_the_valence_band_top_percent": {"Ag 4d": 54, "Au 5d": 21, "F 2p": 19, "the rest": 6}, "shares_within_0.3_eV_of_the_conduction_band_bottom_percent": {"Au 5d": 25, "F 2p": 16, "Ag 4d": 3, "Al 3p": 1, "the rest": 56}, "shares_of_the_highest_filled_state_percent": {"Ag 4d": 55, "F 2p": 22, "Au 5d": 18, "the rest": 5}, "shares_of_the_lowest_empty_state_percent": {"Au 5d": 31, "F 2p": 15, "Ag 4d": 1, "the rest": 52}}, "structure": {"cell": {"a": 6.937, "b": 8.334, "c": 5.043, "beta": 111.84}, "sites": [["Ag", "4g", 0, 0.1757, 0], ["Au", "2c", 0, 0, 0.5], ["Al", "2d", 0, 0.5, 0.5], ["F", "4i", 0.3141, 0, 0.6873], ["F", "8j", 0.149, 0.3477, 0.7383]], "relaxed_in": "r²SCAN", "starting_structure": "a calculated one from the Alexandria database"}, "ground_state": {"method": "r²SCAN", "program": "our DFT code", "energy_above_hull_meV_per_atom": 47, "magnetic_order": "none"}, "notes_on_the_results": {"notes": ["The rest of the states lies in shells that aren't named, such as most elements' outer s, or in no orbital, as between the atoms. At the conduction-band bottom it is so large that the named shells are a poor description. Most metals' empty p shells aren't projected on, so their neighbours' counts and shares take in part of that weight."]}, "run_times": {"this_property": ["Our DFT code, r²SCAN single point with density of states (10 atoms, 150 k-points, 1,452-point k-mesh for the density of states): 16 s on 16 vCPUs (AMD EPYC)."]}}